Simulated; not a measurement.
{"material": "amorphous SiO₂/largely crystalline HfO₂ with an oxide layer of 75% Y and 25% W", "family": "dipole layers between amorphous silica and largely crystalline hafnia", "design": {"dopant": "Y", "codopant": "W", "share": 25}, "added_cations_1e14_per_cm2": {"W": 1.81, "Y": 5.44}, "method": "Learned potentials made this structure. NEP89 quenched the two films, and PET-MAD relaxed them, and then, with every mass set to 25 u, melted the middle of the stack at 5000 K, held it at 3200 K for 4.5 ps, cooled it to 1400 K in 9 ps and then to 100 K, and relaxed it. r²SCAN at 500 eV (PAW, Γ point, dipole correction) then relaxed it for up to 12 steps, towards 0.12 eV/Å. Atoms tagged 0 stayed where the potentials put them, and those tagged 2 moved as one body. The undoped stacks' and crystalline oxides' values were calculated beforehand in the DFT code, with the same PAW files. A threshold shift is the vacuum step of a blank, which is the same stack with a layer of HfO₂, less this stack's.", "check_against_measurements": "This method missed its check: for six elements, differences between mean shifts were 0.32 V off, where 0.25 was allowed and predicting no change gives 0.44. That supports a large change's direction, and not its size. The other quantities are unchecked. No measured shift was compared for W. Measured with Y alone, in other stacks: −0.14 V for 0.1 nm of its oxide, and −0.22 V for 0.7 nm (Zheng et al., IEEE Transactions on Electron Devices, 2022).", "limits": "There is no silicon channel, gate metal or fixed charge, and the layer was put at the interface by hand. The potentials have no explicit long-range electrostatics. PET-MAD's energies favour large dipoles more than r²SCAN's do, so it probably exaggerates differences between layers. The slab's free faces can set its gap. The melt's height is fixed by an assumed volume for each oxide, which the added thickness mostly repeats.", "note": "This is one small glass. Its step scatters from glass to glass by 0.6 to 1.2 V, depending on the layer, so only the mean of many is a prediction. A state's shares are as the DFT code divides it among the atoms, and another division would give other shares.", "zero_of_the_shifts": "The blank only adds HfO₂ to HfO₂, which should shift nothing, yet its vacuum step lies 0.26 ± 0.05 V from that of the stack with no layer, for an unknown cause. So the zero of these shifts is unsure by about that much, and those from the blank were mostly more negative than the measured ones.", "threshold_shift_of_all_cells_V": {"mean": -0.401, "standard_error": 0.072, "cells": 128, "mean_from_the_stack_with_no_layer": -0.137}, "r2SCAN": {"vacuum_step_hafnia_less_silica_eV": -1.38, "slab_gap_eV": 3.42, "highest_filled_state_shares": {"O": 0.95, "Si": 0.04, "Hf": 0.0, "Y": 0.01, "W": 0.0}, "lowest_empty_state_shares": {"O": 0.38, "Si": 0.01, "Hf": 0.01, "Y": 0.05, "W": 0.56}, "threshold_shift_V": -0.205, "largest_force_left_eV_per_angstrom": 0.112, "dopants": {"W": {"effective_coordination_number": 4.79, "oxygen_bond_angstrom": 1.854, "share_of_its_oxygens_on_Si": 0.09, "share_of_its_oxygens_on_Hf": 0.45}, "Y": {"effective_coordination_number": 5.09, "oxygen_bond_angstrom": 2.247, "share_of_its_oxygens_on_Si": 0.48, "share_of_its_oxygens_on_Hf": 0.36}}, "Si_O_Si_bridges": 42, "oxygens_on_one_Si": 12, "O_O_bonds": 0}, "structure_from_the_learned_potentials": {"cell_angstrom": [10.5, 10.5, 30.0], "elements": "O O Si O O O O Si O O O Si O O O Si O Si Si O O O O O O O Si O Si Si O O O Si O O Si O Si O Si O O O O Si O O Si O Si O O O O Si O O Si O O Si Si O O Si Si O Si Si O O O Hf O Hf O Hf Hf Hf Hf Hf O O O O O Hf O O O O O O O Hf O Hf O Hf O Hf O O Hf O Hf O Hf O O O Hf O O O O Hf O O O O O Hf O Hf Hf O O O Hf O Hf O O O O Hf O Hf O O O O Y O O Y Y O O W O W O O O Y O Y O O O O O O Y", "tags": "01110110011110011111010011011001010100000110011000001100011110110000110111122212122222121112121122212221112212111122212212121121121111112222212111111111111111111111111", "positions_angstrom": [[8.967, 6.445, 8.5], [6.26, 5.387, 11.88], [1.613, 3.49, 12.262], [5.055, 6.842, 10.004], [9.405, 0.626, 8.386], [2.047, 4.917, 12.91], [9.353, 4.903, 10.651], [9.169, 3.607, 6.631], [5.308, 5.463, 5.672], [2.58, 2.854, 18.461], [7.339, 0.486, 9.767], [5.103, 9.267, 12.585], [2.643, 7.156, 11.702], [7.286, 8.563, 8.264], [1.901, 3.538, 7.913], [2.336, 6.475, 13.169], [9.618, 0.681, 11.135], [2.061, 4.354, 9.302], [8.944, 0.083, 9.822], [2.734, 9.426, 9.984], [4.008, 9.13, 7.753], [3.641, 4.722, 9.464], [6.119, 5.39, 8.105], [0.86, 5.498, 9.174], [3.417, 9.418, 12.519], [9.436, 8.886, 13.913], [3.455, 10.267, 8.748], [8.087, 3.046, 11.993], [2.39, 8.748, 11.393], [6.698, 5.622, 6.553], [3.082, 10.198, 5.591], [0.884, 9.04, 11.931], [2.336, 0.606, 7.924], [0.516, 8.803, 13.527], [7.866, 4.524, 6.206], [2.213, 2.21, 13.018], [9.377, 0.523, 6.759], [7.292, 7.122, 6.198], [1.704, 3.716, 6.31], [3.676, 7.601, 5.457], [1.979, 0.696, 6.33], [10.175, 7.85, 16.297], [5.689, 7.763, 12.506], [3.804, 6.419, 7.637], [4.608, 0.813, 9.271], [3.881, 6.538, 15.875], [5.812, 1.862, 11.446], [8.884, 2.026, 6.307], [8.414, 7.812, 9.174], [9.402, 3.874, 8.216], [4.685, 5.792, 8.828], [0.396, 0.261, 6.182], [1.783, 3.487, 10.652], [9.68, 2.122, 18.423], [2.661, 4.949, 5.748], [9.754, 5.168, 9.121], [0.123, 4.007, 5.949], [10.484, 3.347, 12.538], [6.863, 2.219, 12.636], [3.909, 8.004, 16.622], [7.574, 7.342, 10.526], [7.172, 8.71, 6.63], [9.147, 4.275, 12.108], [4.974, 1.928, 19.822], [8.358, 9.813, 6.261], [4.127, 9.036, 6.136], [3.829, 6.07, 6.054], [2.122, 2.226, 5.754], [6.186, 6.818, 11.187], [5.856, 0.661, 10.34], [5.762, 9.239, 5.964], [9.374, 8.981, 9.703], [0.035, 4.191, 17.319], [8.074, 8.256, 19.339], [9.497, 2.113, 15.454], [3.855, 9.358, 23.008], [0.354, 5.477, 24.488], [2.102, 1.522, 24.111], [5.478, 6.391, 20.591], [7.35, 4.114, 23.018], [3.722, 4.647, 18.526], [2.103, 6.774, 24.116], [9.093, 5.524, 22.536], [7.355, 7.922, 24.543], [9.091, 0.274, 22.525], [0.353, 7.92, 24.539], [3.942, 7.299, 21.472], [0.353, 4.111, 23.013], [7.54, 9.605, 20.878], [0.756, 1.435, 20.222], [9.158, 9.818, 18.829], [5.606, 8.244, 22.727], [5.79, 5.159, 18.951], [2.102, 5.523, 22.533], [0.199, 9.522, 20.967], [2.408, 6.527, 20.652], [7.35, 2.669, 24.54], [7.352, 9.36, 23.008], [9.099, 2.998, 22.724], [8.848, 5.284, 20.379], [9.102, 8.244, 22.724], [0.352, 9.359, 23.009], [7.347, 0.227, 24.482], [5.324, 5.792, 15.843], [1.939, 10.248, 20.329], [8.233, 4.371, 18.574], [9.098, 1.523, 24.11], [5.601, 2.997, 22.727], [0.747, 3.214, 19.155], [5.604, 5.526, 22.534], [3.823, 4.758, 20.681], [7.751, 7.822, 17.377], [6.588, 3.11, 19.183], [7.473, 1.493, 20.08], [3.854, 0.224, 24.481], [2.104, 2.994, 22.721], [0.353, 2.667, 24.533], [9.295, 0.566, 20.283], [5.6, 0.274, 22.523], [3.853, 7.919, 24.538], [7.253, 4.118, 20.918], [2.103, 8.244, 22.724], [7.514, 6.786, 20.704], [5.604, 6.773, 24.121], [7.88, 9.994, 15.836], [4.025, 1.462, 17.903], [5.601, 1.52, 24.111], [1.697, 5.215, 19.156], [3.867, 6.662, 19.044], [0.345, 0.226, 24.481], [5.8, 0.135, 20.32], [7.541, 7.116, 14.952], [3.975, 8.67, 18.525], [1.094, 10.179, 14.199], [9.616, 6.777, 19.174], [5.843, 8.211, 19.44], [7.35, 5.477, 24.498], [9.102, 6.774, 24.12], [3.85, 2.666, 24.54], [3.853, 4.111, 23.015], [2.1, 0.272, 22.528], [0.025, 4.169, 20.808], [3.853, 5.476, 24.49], [5.289, 10.367, 18.297], [6.99, 5.801, 17.204], [5.016, 3.275, 17.678], [7.358, 2.214, 17.268], [3.103, 0.598, 14.123], [6.42, 1.083, 15.345], [3.919, 9.852, 20.779], [1.119, 7.33, 13.866], [8.579, 8.373, 15.636], [4.198, 1.184, 15.919], [8.987, 3.064, 16.853], [7.625, 0.971, 13.38], [8.784, 5.267, 13.264], [8.112, 4.436, 15.938], [9.811, 1.155, 13.158], [2.056, 8.254, 19.522], [0.682, 6.301, 17.552], [2.692, 10.484, 18.435], [3.507, 6.63, 14.278], [5.563, 9.808, 11.153], [6.161, 2.954, 13.91], [2.831, 5.618, 16.752], [5.261, 10.192, 13.892], [6.738, 5.212, 13.927]]}, "structure_after_r2SCAN": {"cell_angstrom": [10.5, 10.5, 30.0], "elements": "O O Si O O O O Si O O O Si O O O Si O Si Si O O O O O O O Si O Si Si O O O Si O O Si O Si O Si O O O O Si O O Si O Si O O O O Si O O Si O O Si Si O O Si Si O Si Si O O O Hf O Hf O Hf Hf Hf Hf Hf O O O O O Hf O O O O O O O Hf O Hf O Hf O Hf O O Hf O Hf O Hf O O O Hf O O O O Hf O O O O O Hf O Hf Hf O O O Hf O Hf O O O O Hf O Hf O O O O Y O O Y Y O O W O W O O O Y O Y O O O O O O Y", "tags": "01110110011110011111010011011001010100000110011000001100011110110000110111122212122222121112121122212221112212111122212212121121121111112222212111111111111111111111111", "positions_angstrom": [[8.967, 6.445, 8.5], [6.218, 5.326, 11.702], [1.496, 3.398, 12.189], [5.034, 6.905, 9.948], [9.405, 0.626, 8.386], [1.939, 4.824, 12.84], [9.361, 4.938, 10.645], [9.169, 3.607, 6.631], [5.308, 5.463, 5.672], [2.493, 2.863, 18.159], [7.342, 0.455, 9.79], [5.08, 9.172, 12.522], [2.532, 7.049, 11.535], [7.286, 8.563, 8.264], [1.901, 3.538, 7.913], [2.237, 6.388, 13.007], [9.642, 0.674, 11.111], [2.055, 4.353, 9.296], [8.95, 0.072, 9.817], [2.719, 9.413, 9.942], [4.008, 9.13, 7.753], [3.631, 4.736, 9.481], [6.119, 5.39, 8.105], [0.86, 5.498, 9.174], [3.396, 9.26, 12.451], [9.376, 8.902, 13.7], [3.455, 10.267, 8.748], [7.958, 3.065, 11.77], [2.359, 8.661, 11.299], [6.698, 5.622, 6.553], [3.082, 10.198, 5.591], [0.868, 8.996, 11.828], [2.336, 0.606, 7.924], [0.468, 8.733, 13.401], [7.866, 4.524, 6.206], [2.074, 2.101, 12.929], [9.377, 0.523, 6.759], [7.292, 7.122, 6.198], [1.704, 3.716, 6.31], [3.676, 7.601, 5.457], [1.979, 0.696, 6.33], [10.088, 7.864, 16.09], [5.691, 7.677, 12.468], [3.804, 6.419, 7.637], [4.608, 0.813, 9.271], [3.804, 6.545, 15.643], [5.713, 1.793, 11.423], [8.884, 2.026, 6.307], [8.414, 7.812, 9.174], [9.402, 3.874, 8.216], [4.685, 5.792, 8.828], [0.396, 0.261, 6.182], [1.738, 3.428, 10.593], [9.579, 2.157, 18.234], [2.661, 4.949, 5.748], [9.754, 5.168, 9.121], [0.123, 4.007, 5.949], [10.373, 3.258, 12.457], [6.818, 2.23, 12.526], [3.793, 8.024, 16.348], [7.574, 7.349, 10.517], [7.172, 8.71, 6.63], [9.064, 4.216, 12.038], [4.871, 1.917, 19.563], [8.358, 9.813, 6.261], [4.127, 9.036, 6.136], [3.829, 6.07, 6.054], [2.122, 2.226, 5.754], [6.176, 6.796, 11.108], [5.845, 0.603, 10.326], [5.762, 9.239, 5.964], [9.385, 8.973, 9.691], [-0.039, 4.218, 17.095], [8.027, 8.281, 19.093], [9.48, 2.146, 15.279], [3.76, 9.35, 22.711], [0.258, 5.468, 24.191], [2.007, 1.513, 23.814], [5.397, 6.39, 20.308], [7.255, 4.106, 22.721], [3.653, 4.646, 18.229], [2.008, 6.765, 23.819], [8.998, 5.516, 22.239], [7.26, 7.913, 24.245], [8.996, 0.265, 22.228], [0.258, 7.911, 24.241], [3.852, 7.3, 21.174], [0.257, 4.102, 22.716], [7.451, 9.609, 20.595], [0.705, 1.428, 19.936], [9.064, 9.861, 18.537], [5.511, 8.235, 22.43], [5.703, 5.147, 18.672], [2.007, 5.515, 22.235], [0.078, 9.511, 20.663], [2.327, 6.504, 20.372], [7.255, 2.66, 24.243], [7.257, 9.352, 22.711], [9.004, 2.989, 22.427], [8.759, 5.286, 20.1], [9.007, 8.235, 22.427], [0.256, 9.35, 22.712], [7.252, 0.218, 24.185], [5.246, 5.81, 15.686], [1.828, 10.212, 20.031], [8.142, 4.374, 18.319], [9.003, 1.515, 23.813], [5.506, 2.989, 22.429], [0.684, 3.224, 18.898], [5.509, 5.517, 22.237], [3.744, 4.756, 20.393], [7.657, 7.89, 17.148], [6.499, 3.098, 18.913], [7.367, 1.491, 19.821], [3.759, 0.216, 24.184], [2.009, 2.986, 22.424], [0.258, 2.659, 24.236], [9.211, 0.608, 19.982], [5.505, 0.266, 22.225], [3.758, 7.91, 24.241], [7.162, 4.122, 20.633], [2.008, 8.236, 22.427], [7.431, 6.778, 20.415], [5.509, 6.764, 23.824], [7.85, 10.039, 15.607], [3.912, 1.454, 17.667], [5.506, 1.511, 23.814], [1.636, 5.203, 18.888], [3.794, 6.66, 18.759], [0.25, 0.218, 24.184], [5.709, 0.136, 20.046], [7.468, 7.137, 14.753], [3.892, 8.667, 18.274], [1.069, 10.06, 14.138], [9.537, 6.768, 18.892], [5.767, 8.206, 19.16], [7.254, 5.469, 24.201], [9.006, 6.766, 23.823], [3.754, 2.658, 24.243], [3.758, 4.102, 22.718], [2.005, 0.263, 22.231], [-0.049, 4.186, 20.536], [3.758, 5.468, 24.193], [5.203, 10.368, 18.024], [6.942, 5.856, 17.003], [4.95, 3.243, 17.417], [7.305, 2.211, 17.046], [3.048, 0.506, 13.984], [6.34, 1.104, 15.203], [3.818, 9.823, 20.467], [1.023, 7.235, 13.724], [8.503, 8.403, 15.423], [4.118, 1.203, 15.702], [8.914, 3.112, 16.645], [7.591, 1.006, 13.28], [8.689, 5.178, 13.214], [8.004, 4.442, 15.734], [9.789, 1.044, 13.156], [1.944, 8.212, 19.221], [0.649, 6.353, 17.31], [2.587, 10.457, 18.151], [3.461, 6.586, 14.046], [5.534, 9.725, 11.093], [6.11, 2.973, 13.79], [2.744, 5.618, 16.489], [5.226, 10.126, 13.803], [6.615, 5.216, 13.772]]}, "run_times": ["melt and quench of 2 cells with the learned potential PET-MAD, 64 runs (167 atoms): 2,083 to 6,681 s each on 4 vCPUs (AMD EPYC, Intel Xeon).", "r²SCAN relaxation, 128 runs (167 atoms): 107 to 625 s each on 16 vCPUs (AMD EPYC, Intel Xeon).", "HSE06 single point, 4 runs (167 atoms): 434 to 575 s each on 16 vCPUs (AMD EPYC)."]}